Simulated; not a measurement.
{"formula": "SrBi2Ta2O9", "space_group": "Cmc2_1", "property": "point defect", "of": {"defect": "Sr vacancy"}, "method": {"name": "HSE06 supercell at one k-point, with the atoms relaxed from where r²SCAN left them after a search in PBEsol, and corrected for its size, with r²SCAN's changes of energy in a larger supercell of 252 atoms", "program": "VASP 6.6.1, with our DFT code for the band gap and the permittivities, and pydefect 0.10.1 for the correction", "known_error": "This sort of defect wasn't checked systematically, but donors' levels deeper than 0.1 eV were 0.3 eV from measured ones on average, and anion vacancies' 0.5 eV; it binds localised holes less deeply than our study in r²SCAN, by up to 2 eV in the widest gaps; those tests had no larger supercell and no relaxation in the hybrid."}, "notes": ["Charges from +4 to −2 were calculated, in a supercell of 112 atoms whose images lie 11.1 Å apart. There, at one mean-value k-point, away from Γ, VASP relaxed 60 defect structures with PBEsol, and then, with r²SCAN, the best at each charge that the defect held. A relaxation stops, often at its first step in the second functional, once it is predicted to gain under 4 meV more in the first or 8 meV in the second, and that gain is counted. One that runs out of steps may have up to 50 meV left. The size correction (after Kumagai and Oba) uses a static permittivity of 66 to 86 by axis.", "At a charge of 0 or above, the vacancy's holes can bond the anions around it in many ways. So further starting structures brought those anions together, or moved one towards the empty site. The most promising new structures, if any, were also relaxed in r²SCAN, and count where it finds them clearly lower. A still lower one isn't ruled out.", "Only the nearest neighbours are listed, so longer bonds may be left out.", "In such a compound of Bi and Ta, HSE06's gap may be too wide as well as too narrow, and the levels' depths err with it."], "caution": "Some of these results are doubtful; see the notes after them.", "values": {"host_band_gap_eV": 3.77, "stable_charges": null, "transition_levels": [{"charges": "+4/+3", "above_valence_band_eV": null, "below_conduction_band_eV": null}, {"charges": "+3/-2", "above_valence_band_eV": null, "below_conduction_band_eV": null}]}, "structure": {"cell": {"a": 25.136, "b": 5.553, "c": 5.558}, "sites": [["Sr", "4a", 0, 0.2479, 0], ["Bi", "8b", 0.1999, 0.2819, 0.0865], ["Ta", "8b", 0.0833, 0.2521, 0.4971], ["O", "4a", 0, 0.2068, 0.4828], ["O", "8b", 0.0675, 0.491, 0.7453], ["O", "8b", 0.0836, 0.0132, 0.2252], ["O", "8b", 0.1567, 0.317, 0.4772], ["O", "8b", 0.2502, 0.0203, 0.2954]], "relaxed_in": "r²SCAN", "starting_structure": "a measured one from the Crystallography Open Database"}, "ground_state": {"method": "r²SCAN", "program": "our DFT code", "energy_above_hull_meV_per_atom": 0, "magnetic_order": "none"}, "notes_on_the_results": {"notes": ["VASP then relaxed the perfect cell and seven of the defect's structures in HSE06, on the same lattice. The perfect cell's atoms moved by up to 0.05 Å, which gained 0.14 eV, and the defect's structures were given the same moves beforehand. The valence-band top is the perfect cell's highest level, moved by r²SCAN's step from its k-point to the true top. The gap of 3.77 eV is HSE06's by our DFT code on r²SCAN's structure, plus the 0.02 eV by which relaxing widened it at the cell's k-point. These values leave out spin–orbit coupling, which narrows the ground state's gap by 0.02 eV.", "With r²SCAN, VASP also relaxed the states that are stable or nearly so in a larger supercell, of 252 atoms whose images lie 15.1 Å apart, and corrected them likewise. That changed their energies by −0.03 eV at −1 and −0.05 eV at −2. HSE06 wasn't run in that cell, and its energies at those charges are given the same changes.", "As the Fermi level rises through the gap, the defect's charge seems to go from +4 to +3, then −2. (+4/+3) isn't settled, and came out 0.48 eV above the valence-band top and 3.30 eV below the conduction-band bottom. (+3/−2) isn't settled: at a charge of 0, a further hole may well be held like the one before it, but this method can't show by how much. The charge of +3 may not be stable at all, since the state at a charge of −1 may lie lower.", "Counting from the valence-band top, the study from r²SCAN's energies, in HSE06's gap of 3.75 eV on r²SCAN's structure, has (0/−1) not settled; (−1/−2) at 0.92 eV. That study's energy at a charge of −1 isn't plain r²SCAN's, whose self-interaction tends to spread a carrier. The trapped hole's energy is taken from its orbital, as calculated in the same structure without that carrier.", "At a charge of −2, its 12 nearest O (at first 2.52 to 3.03 Å away) move about 0.05 Å outwards. At a charge of +3, with one unpaired electron and 92% of the atoms' spin on two O, one O atom nearby moves 1.0 Å towards the site, and then has 1 O at 1.32 Å, while 2 other O atoms move 0.7 to 1.0 Å. At a charge of +4, one O atom nearby moves 1.4 Å, and then has 1 Ta at 2.00 Å and 1 Bi at 2.10 Å, while 2 other O atoms move 1.1 Å, and 4 atoms have between them formed 2 O–O bonds of 1.47 Å.", "At a charge of +2 it can rearrange, but the best such structure that was found misses being stable by 0.08 eV where it comes nearest: one O atom nearby moves 1.1 Å, and then has 1 Ta at 2.00 Å and 1 Bi at 2.09 Å, while 2 other O atoms move 0.6 to 0.8 Å towards the site, and two O have formed a bond of 1.47 Å.", "The defect's own relaxation in HSE06 gained 0.14 eV at +4, 0.10 eV at +3, 0.11 eV at +2, 0.12 eV at +1 and 0.01 eV at −2. With self-interaction taken out, the study in r²SCAN traps a hole 0.92 eV from the valence-band top, at a charge of −1. Methods can differ by half an eV or more on such a carrier, even on one structure.", "The following capture's numbers are only for information, and aren't settled, since one of its two states isn't counted as stable. At a charge of +3 the defect can capture an electron from the conduction-band bottom, which frees 3.06 eV. Its luminescence isn't settled, since the run at a charge of +2 with the atoms held didn't finish. This capture is at the level (+3/+2), 0.71 eV above the valence-band top and 3.06 eV below the conduction-band bottom. That isn't among the levels above, since the state at a charge of +2 misses being stable by 0.08 eV where it comes nearest. In that state, one O atom nearby moves 1.1 Å, and then has 1 Ta at 2.00 Å and 1 Bi at 2.09 Å, while 2 other O atoms move 0.6 to 0.8 Å towards the site, and two O have formed a bond of 1.47 Å.", "These further numbers aren't settled. A state at a charge of 0 isn't counted, since a carrier is held only weakly or loosely, and a distortion that wasn't calculated might trap it. A state at a charge of −1 isn't counted, since a carrier is bound less than in r²SCAN with its self-interaction taken out. If they are counted, then by HSE06's own states, at +4, +3, +2, +1, 0, −1 and −2, the metastable (0/−1) lies 0.53 eV above the valence-band top, the metastable (−1/−2) lies 0.54 eV above the valence-band top, (+3/−2) lies 0.63 eV above the valence-band top and the uncounted state at a charge of 0 misses being stable by 0.19 eV.", "The study in r²SCAN has these doubts, which the hybrid hasn't tested. With the Fermi level at the valence-band top, Bi on Sr's site and a distant vacancy of Bi together cost 5.3 eV less, so there this vacancy may turn into such a pair.", "The remaining notes are on the crystal's structure and ground state.", "Without spin–orbit coupling, a wide gap in r²SCAN of an oxide of Bi is typically within about 10% of the measured edge of absorption."]}, "run_times": {"this_property": ["Our DFT code, r²SCAN single point (28 atoms, 36 k-points): 13 s on 4 vCPUs (AMD EPYC).", "Our DFT code, HSE06 single point with band energies (28 atoms, 36 k-points, bands at 3 k-points): 3.7 min on 16 vCPUs (AMD EPYC).", "Our DFT code, r²SCAN single point with band energies (28 atoms, 72 k-points, bands at 4 k-points): 10 s on 16 vCPUs (AMD EPYC).", "Our DFT code, r²SCAN DFPT Γ-point phonons, permittivity and Born charges with their ground state (28 atoms, 48 k-points, further k-points of its own for the field's response): 2.9 min on 16 vCPUs (AMD EPYC).", "pydefect, finite-size charge corrections, 57 runs: 2 to 8 s each on 4 vCPUs, summing to 2.7 min.", "Its runs, timed or not, include those on the perfect crystal, and the semilocal search for the defect's structures."]}}